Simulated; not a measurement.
{"formula": "La2WCrC3", "space_group": "Cm", "property": "altermagnetism and spin splitting", "method": {"name": "r²SCAN", "program": "dft", "known_error": "Its classing of a given order agreed with a second analysis for all 137 antiferromagnets in our tests, so it is as sure as the calculated order and structure."}, "notes": ["The values leave out spin–orbit coupling.", "The remaining notes are on the crystal's structure and ground state.", "r²SCAN puts the magnetic metals Cr, Fe and Co too low in energy beside many of their compounds, so one that has been made can seem unstable, most of all where that element is among its competing phases.", "r²SCAN can give a metal moments that are too large, or that the real one lacks, and can choose the wrong order."], "values": {"is_altermagnet": false, "largest_spin_moment_within_a_sphere_μB": 1.62}, "structure": {"cell": {"a": 12.305, "b": 3.468, "c": 5.967, "beta": 118.38}, "sites": [["La", "2a", 0, 0, 0], ["La", "2a", 0.202, 0, 0.6135], ["W", "2a", 0.4357, 0, 0.477], ["Cr", "2a", 0.763, 0, 0.1098], ["C", "2a", 0.3465, 0, 0.0847], ["C", "2a", 0.6026, 0, 0.8054], ["C", "2a", 0.8501, 0, 0.5094]], "relaxed_in": "r²SCAN", "starting_structure": "a calculated one from the Open Quantum Materials Database"}, "ground_state": {"method": "r²SCAN", "program": "dft", "energy_above_hull_meV_per_atom": 56, "magnetic_order": "antiferromagnetic"}, "notes_on_the_results": {"notes": ["In the calculated order, spins are parallel out to 5.97 Å, and opposed in all of the Cr–Cr pairs at 6.39 Å and in all at 6.45 Å. The real crystal's pattern can be another.", "It isn't an altermagnet, since a translation takes one spin's atoms to the other's, which makes the two spins' bands the same at every k-point. None of the orders that were searched is one."]}}